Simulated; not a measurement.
{"material": "amorphous Al₆₁Si₃₁Sr₈ oxide", "family": "silicate, aluminate and oxynitride glasses", "design": {"Al": 61, "Mg": 0, "Sr": 8, "La": 0, "Y": 0, "Sc": 0, "Ta": 0, "Ti": 0, "nitrogen": 0}, "nominal_atomic_percent": {"Al": 23.33, "Si": 11.86, "Sr": 3.06, "O": 61.76}, "method": "A learned potential (a NEP fitted to r²SCAN) cooled 16 melts of about 402 atoms from 3510 K at 7 K/ps in LAMMPS. Anions were kept from pairing in the melts, and any percentage of N in the name is of the anions. The densities and neighbours are the potential's, at 300 K, over the 16 that stayed amorphous. The mean coordination counts the anions around a cation, which lie within 2.4 Å of Al, 2.1 Å of Si and 3.3 Å of Sr. The neighbours are counted in the same way. The rest are means over small cells, which the potential quenched faster. r²SCAN in the DFT code relaxed the atoms without spin, in a cell whose volume the potential had set, and HSE06 was run on the result. A gap lies between a cell's highest filled and lowest empty levels at Γ, so tail and defect states count. The formation energy is from the elements' crystals and O₂ and N₂ molecules, with no correction. The quench is many orders of magnitude faster than any real melt's, and the glass has no hydrogen or pores, so a deposited film may be denser or lighter. This composition may crystallise or unmix when it is really melted.", "check_against_measurements": {"summary": "This method's density was compared with 56 measurements on bulk silicate, aluminate and oxynitride glasses, of which 23 were new after the potential's last refit. It was 4% low on average and 11% low at worst, in the only glass with Ta, and a change between two glasses was off by 3.7% (root mean square). Only one glass had Ti, and every one with nitrogen also had Mg, Sr, Sc, Y or La. The number density is the same quantity over the known mean mass, so it has the same errors. No deposited film was compared, and nor was any gap, formation energy or coordination number.", "properties": {"density": {"bar": "met", "least_change_taken_as_resolved": "8%"}, "number density": {"bar": "met", "least_change_taken_as_resolved": "8%"}}}, "density_g_per_cm3": {"mean": 2.812, "standard_error": 0.008}, "atoms_per_nm3": {"mean": 76.355, "standard_error": 0.207}, "mean_coordination": {"mean": 4.447, "standard_error": 0.008}, "formation_energy_ev_per_atom": {"mean": -3.08, "standard_error": 0.005}, "r2scan_gap_ev": {"mean": 4.328, "standard_error": 0.072}, "hse06_gap_ev": {"mean": 5.423, "standard_error": 0.072}, "each_glass_density_g_per_cm3": [2.75, 2.813, 2.821, 2.826, 2.791, 2.837, 2.736, 2.807, 2.817, 2.839, 2.841, 2.852, 2.809, 2.798, 2.817, 2.839], "neighbours": {"Al": {"O": {"number": 4.289, "distance_angstrom": 1.808}}, "Si": {"O": {"number": 4.004, "distance_angstrom": 1.632}}, "Sr": {"O": {"number": 7.378, "distance_angstrom": 2.723}}}, "small_cells": {"asked": 6, "relaxed": 6, "with_hse06": 6, "whose_relaxation_ended_early": 0, "with_crystalline_order": 0}, "run_times": ["a learned potential's quench at 7 K/ps in LAMMPS, 4 melts to a run, 4 runs (397 to 403 atoms): 2,850 to 2,898 s each on 4 vCPUs (Intel Xeon).", "a learned potential's quench of 6 small cells in LAMMPS (78 atoms): 244 s on 4 vCPUs (AMD EPYC).", "r²SCAN relaxation, 6 runs (76 to 79 atoms): 23 to 36 s each on 16 vCPUs (Intel Xeon).", "r²SCAN single point, 6 runs (76 to 79 atoms): 7 to 15 s each on 16 vCPUs (Intel Xeon).", "HSE06 single point, 6 runs (76 to 79 atoms): 20 to 32 s each on 16 vCPUs (AMD EPYC, Intel Xeon)."]}